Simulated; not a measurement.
{"material": "amorphous Ga₆₂Al₃₈ oxide", "family": "amorphous oxide semiconductors", "design": {"base": "Ga", "second": "Al", "second_percent": 38, "third": null, "third_percent": 0, "fourth": null, "fourth_percent": 0}, "nominal_atomic_percent": {"Al": 15.2, "Ga": 24.8, "O": 60.0}, "method": "One cell of this glass, which learned potentials quenched from the melt and DFT then relaxed. One cell's values scatter about the glass's. Springs kept the hot anions from pairing. So fast a quench leaves more disorder than a real glass has, and the composition may really crystallise or unmix. VASP then calculated the cells in r²SCAN+rVV10 at one k-point, without spin. A cell counts as relaxed if no force is over 0.15 eV/Å. A learned potential proposes how the ions follow a strain or a field, and directions in which it slides are pinned. That can leave one cell's modulus a fifth too high. The moduli are Voigt's averages, an upper bound. Neighbours are counted within 1.32 times the cation's usual distance to its three nearest anions, and their means are over the cations. The mean bond length averages each kind of bond's median. The formation energy is from the elements' crystals and molecules, whose runs had their own cutoff and k-meshes, with no correction. The electrons' responses are plain r²SCAN's. The spectrum is of independent electrons on a finer mesh, with the empty bands raised by HSE06's shift. Tauc's line is fitted where α is 30,000 to 200,000 per cm, and no gap is given where it ends well below the cells' lowest transitions. The index is at 633 nm, from ε∞ in a finite field, with that spectrum's dispersion.", "check_against_measurements": {"summary": "Against measurements on dense films and bulk glasses of oxides and oxynitrides, this method's mean error, and its root-mean-square error in a change, were: density 1% low and 5% (45 cases); Young's modulus 18% low and 21% (29 cases); index 1% high and 3% (34 cases); dielectric constant κ 3% low and 37% (76 cases); Tauc gap 13% low and 23% (31 cases, and 1 with no value). Over amorphous materials of all sorts, they were 1% high and 2% for 50 bond lengths, and 1% high and 13% for 53 coordination numbers. No formation energy or thermal conductivity was compared.", "properties": {"density": {"bar": "met", "least_change_taken_as_resolved": "12%"}, "Young's modulus": {"bar": "missed, with an error in a change of 21% (23% among films), against a bar of 11% and 64% for predicting no change", "least_change_taken_as_resolved": "26%"}, "refractive index": {"bar": "missed, with an error in a change of 4.1% among films, against a bar of 3.5% and 19% for predicting no change", "least_change_taken_as_resolved": "7%"}, "dielectric constant κ": {"bar": "missed, with an error in a change of 37% (45% among films), against a bar of 15% and 90% for predicting no change", "least_change_taken_as_resolved": "57%"}, "mean bond length": {"bar": "missed, with an error in a change of 2.7% among films, against a bar of 2% and 22% for predicting no change", "least_change_taken_as_resolved": "4%"}, "mean coordination number": {"bar": "missed, with an error in a change of 13% (15% among films), against a bar of 10% and 69% for predicting no change", "least_change_taken_as_resolved": "17%"}}}, "atoms_in_the_cell": {"Al": 15, "Ga": 25, "O": 60}, "density_g_per_cm3": 4.585, "youngs_modulus_gpa": 129.103, "mean_coordination": 4.625, "mean_bond_length_angstrom": 1.867, "formation_energy_ev_per_atom": -2.471, "static_dielectric_constant": 10.448, "refractive_index": 1.816, "bulk_modulus_gpa": 102.58, "shear_modulus_gpa": 50.031, "electronic_dielectric_constant": 3.224, "hse06_gap_between_levels_at_gamma_ev": 4.001, "failures": [], "structure_from_the_learned_potential": {"cubic_cell_side_angstrom": 10.417, "positions_angstrom": {"Al": [[5.021, 8.945, 9.526], [5.017, 9.854, 6.26], [6.369, 1.973, 6.873], [3.478, 5.312, 7.839], [7.234, 1.342, 1.352], [5.861, 3.861, 2.518], [7.529, 9.159, 5.097], [2.867, 2.047, 3.516], [3.428, 0.926, 8.237], [8.523, 5.028, 3.433], [7.541, 9.117, 2.428], [1.451, 1.616, 5.964], [10.111, 0.281, 3.969], [9.103, 2.671, 5.616], [6.091, 1.307, 4.0]], "Ga": [[1.261, 7.339, 6.67], [5.46, 5.798, 10.367], [1.011, 6.283, 0.697], [4.34, 3.708, 5.257], [2.276, 9.342, 4.331], [10.059, 1.114, 10.391], [8.018, 9.653, 9.679], [9.769, 9.849, 7.253], [7.431, 4.604, 8.323], [1.583, 0.002, 1.761], [0.291, 4.251, 7.603], [5.867, 6.86, 2.982], [2.796, 4.901, 2.523], [0.028, 2.859, 2.668], [9.341, 3.874, 10.387], [7.002, 7.766, 7.916], [2.207, 3.438, 9.885], [4.288, 7.166, 5.803], [0.267, 7.487, 3.276], [8.545, 6.802, 0.334], [3.382, 7.835, 1.52], [8.872, 6.011, 5.901], [5.217, 2.913, 9.843], [1.838, 9.003, 9.262], [4.543, 0.387, 1.757]], "O": [[4.625, 6.457, 1.532], [1.982, 4.423, 8.267], [3.017, 9.279, 2.612], [5.512, 7.282, 9.18], [0.718, 8.64, 7.847], [9.236, 6.552, 4.122], [3.525, 2.241, 9.412], [1.691, 0.805, 4.237], [8.463, 2.268, 0.369], [8.595, 4.314, 5.085], [0.064, 1.178, 1.899], [3.568, 9.156, 5.602], [2.959, 6.916, 7.224], [1.058, 10.183, 0.001], [0.063, 5.93, 6.783], [2.892, 2.626, 5.328], [6.787, 8.148, 3.886], [9.102, 3.863, 8.41], [0.508, 2.776, 10.101], [6.293, 3.122, 8.28], [8.039, 1.761, 6.58], [1.924, 0.985, 7.488], [6.37, 0.085, 2.552], [6.815, 5.233, 3.072], [4.909, 0.927, 7.249], [4.244, 3.968, 3.326], [1.9, 6.563, 2.498], [5.691, 1.367, 0.429], [10.002, 7.269, 1.528], [2.263, 4.774, 0.725], [8.388, 8.677, 6.581], [6.45, 9.64, 8.75], [0.581, 9.351, 3.066], [4.609, 9.165, 0.78], [4.341, 6.746, 4.063], [9.425, 4.278, 2.113], [8.602, 9.767, 3.805], [2.229, 7.578, 10.414], [1.253, 7.849, 4.926], [10.396, 0.279, 5.793], [8.42, 7.906, 9.248], [8.214, 10.184, 0.992], [7.246, 7.588, 1.495], [3.543, 9.636, 8.786], [6.365, 0.073, 5.306], [0.296, 2.97, 6.296], [10.03, 5.586, 10.11], [9.541, 2.007, 4.048], [1.71, 3.442, 3.1], [5.481, 4.038, 0.856], [6.874, 2.459, 2.798], [4.425, 5.125, 6.359], [2.865, 1.362, 1.709], [5.858, 2.679, 5.304], [5.694, 8.204, 6.571], [7.481, 6.048, 7.129], [4.412, 1.176, 3.569], [7.353, 5.373, 10.04], [9.299, 0.266, 8.842], [4.419, 4.807, 9.191]]}}, "structure_relaxed_by_dft": {"cubic_cell_side_angstrom": 10.402, "positions_angstrom": {"Al": [[5.014, 8.932, 9.508], [5.009, 9.831, 6.245], [6.379, 1.935, 6.871], [3.469, 5.307, 7.838], [7.225, 1.328, 1.358], [5.859, 3.839, 2.526], [7.529, 9.135, 5.082], [2.884, 2.089, 3.516], [3.42, 0.92, 8.211], [8.506, 5.022, 3.439], [7.53, 9.09, 2.419], [1.451, 1.611, 5.945], [10.091, 0.301, 3.927], [9.083, 2.671, 5.612], [6.09, 1.294, 4.004]], "Ga": [[1.247, 7.33, 6.664], [5.457, 5.777, 10.36], [1.014, 6.278, 0.691], [4.361, 3.701, 5.273], [2.256, 9.352, 4.328], [10.039, 1.118, 10.383], [7.998, 9.649, 9.66], [9.749, 9.857, 7.225], [7.406, 4.587, 8.304], [1.597, 0.037, 1.763], [0.292, 4.237, 7.6], [5.85, 6.845, 2.968], [2.83, 4.935, 2.531], [0.042, 2.88, 2.67], [9.305, 3.877, 10.372], [6.982, 7.747, 7.902], [2.215, 3.42, 9.894], [4.265, 7.15, 5.792], [0.257, 7.491, 3.269], [8.537, 6.793, 0.325], [3.365, 7.834, 1.516], [8.847, 6.032, 5.899], [5.217, 2.89, 9.83], [1.829, 9.002, 9.237], [4.535, 0.381, 1.771]], "O": [[4.59, 6.422, 1.532], [1.986, 4.406, 8.264], [3.033, 9.298, 2.609], [5.504, 7.269, 9.174], [0.692, 8.633, 7.839], [9.217, 6.548, 4.111], [3.523, 2.217, 9.395], [1.698, 0.842, 4.211], [8.439, 2.257, 0.377], [8.573, 4.315, 5.093], [0.056, 1.181, 1.919], [3.561, 9.142, 5.587], [2.945, 6.911, 7.234], [1.071, 10.193, 0.001], [0.056, 5.918, 6.779], [2.9, 2.627, 5.346], [6.765, 8.133, 3.883], [9.079, 3.842, 8.394], [0.501, 2.782, 10.104], [6.293, 3.084, 8.266], [8.052, 1.71, 6.572], [1.907, 0.969, 7.474], [6.366, 0.073, 2.558], [6.799, 5.215, 3.08], [4.897, 0.921, 7.225], [4.247, 3.936, 3.335], [1.894, 6.586, 2.486], [5.688, 1.343, 0.428], [9.979, 7.281, 1.513], [2.274, 4.77, 0.736], [8.387, 8.641, 6.557], [6.431, 9.637, 8.722], [0.594, 9.35, 3.059], [4.614, 9.142, 0.778], [4.309, 6.718, 4.042], [9.401, 4.291, 2.105], [8.595, 9.744, 3.787], [2.224, 7.574, 10.383], [1.254, 7.829, 4.917], [0.003, 0.259, 5.749], [8.4, 7.897, 9.228], [8.206, 10.158, 0.997], [7.216, 7.565, 1.49], [3.544, 9.619, 8.762], [6.365, 0.063, 5.304], [0.297, 2.96, 6.278], [10.025, 5.584, 10.077], [9.517, 2.02, 4.042], [1.718, 3.479, 3.12], [5.481, 4.015, 0.867], [6.87, 2.442, 2.8], [4.429, 5.139, 6.359], [2.872, 1.414, 1.702], [5.881, 2.665, 5.309], [5.678, 8.188, 6.556], [7.443, 6.033, 7.118], [4.409, 1.18, 3.577], [7.355, 5.348, 10.037], [9.285, 0.276, 8.826], [4.429, 4.782, 9.169]]}}, "run_times": ["melt and quench on the learned potential PET-MAD-S 1.6 (with VASP's single points, to correct its pressure), 6 runs (100 atoms): 1,541 to 3,736 s each on 16 vCPUs (AMD EPYC, Intel Xeon).", "r²SCAN+rVV10 relaxation in VASP, 6 runs (100 atoms): 442 to 1,006 s each on 16 vCPUs (AMD EPYC, Intel Xeon).", "r²SCAN response to a field in VASP, 4 runs (100 atoms): 1,705 to 2,541 s each on 16 vCPUs (AMD EPYC).", "r²SCAN+rVV10 force constants in VASP, 4 runs (100 atoms): 1,081 to 2,456 s each on 16 vCPUs (AMD EPYC).", "r²SCAN+rVV10 elastic constants in VASP, 6 runs (100 atoms): 1,301 to 1,874 s each on 16 vCPUs (AMD EPYC, Intel Xeon).", "HSE06 levels in VASP, 4 runs (100 atoms): 191 to 331 s each on 16 vCPUs (AMD EPYC).", "r²SCAN optical spectrum in VASP, 4 runs (100 atoms): 1,053 to 2,249 s each on 16 vCPUs (AMD EPYC, Intel Xeon)."]}